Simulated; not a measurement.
{"material": "amorphous Sb₂₄Ge₂₃In₁₅Te₃₈", "nominal_atomic_percent": {"Ge": 23.0, "In": 15.0, "Sb": 24.0, "Te": 38.0}, "how_its_cells_were_made": "A learned potential (a NEP) cooled 6 melts of about 100 atoms (starting temperature 1200 K) at 0.7 K/ps, under 0.3 GPa, and another, PET-MAD, annealed them. VASP, in r²SCAN+rVV10 without spin, then relaxed each glass's atoms and volume at 0 K. The melts were cooled under a load, which was chosen to bring six trial glasses near their measured densities. So fast a quench leaves more disorder than a real glass has, and the composition may really crystallise or unmix.", "cell": "Number 1 of 6. One cell's values scatter about the glass's.", "atoms_in_the_cell": {"Ge": 22, "In": 15, "Sb": 23, "Te": 37}, "structure": {"method": "A learned potential's quench, last relaxed in r²SCAN+rVV10 by our DFT code.", "cubic_cell_side_angstrom": 14.566, "positions_angstrom": {"Ge": [[1.81, 9.81, 9.18], [7.47, 9.17, 4.85], [13.9, 4.97, 7.96], [12.51, 8.91, 9.82], [13.17, 2.94, 0.53], [7.26, 7.37, 2.93], [8.25, 3.09, 7.35], [13.56, 6.83, 1.69], [4.59, 8.06, 11.8], [6.44, 0.76, 11.05], [1.07, 6.6, 11.29], [13.93, 8.38, 5.69], [2.88, 6.05, 9.65], [1.15, 11.53, 7.43], [6.39, 5.21, 3.87], [11.73, 6.31, 3.49], [5.94, 0.91, 8.66], [0.14, 10.37, 0.63], [10.83, 9.18, 7.93], [4.61, 13.46, 8.14], [8.78, 13.52, 13.6], [2.2, 13.79, 7.72]], "In": [[11.56, 6.44, 10.12], [12.16, 14.19, 2.6], [5.08, 9.88, 3.64], [2.83, 5.95, 5.42], [8.86, 6.91, 5.89], [5.59, 1.46, 0.46], [10.9, 9.73, 1.83], [11.1, 11.62, 5.29], [2.92, 13.61, 12.11], [9.81, 3.77, 0.74], [11.33, 11.29, 11.07], [12.54, 14.43, 12.92], [7.9, 13.74, 5.17], [4.94, 2.21, 4.98], [13.24, 0.1, 9.0]], "Sb": [[7.12, 9.0, 11.86], [11.31, 8.69, 5.22], [1.89, 6.74, 13.87], [4.09, 8.31, 9.1], [1.27, 13.83, 14.54], [4.44, 11.87, 10.31], [8.73, 4.09, 4.88], [7.65, 6.38, 12.98], [10.5, 3.91, 8.75], [4.37, 1.48, 12.5], [5.54, 12.2, 5.99], [8.0, 2.54, 12.26], [5.15, 11.91, 14.3], [7.14, 9.79, 0.08], [3.44, 14.43, 4.15], [1.05, 10.33, 4.85], [0.4, 9.28, 11.42], [6.93, 10.14, 7.46], [5.5, 3.39, 7.6], [7.22, 4.81, 10.59], [10.71, 2.81, 11.4], [4.37, 4.18, 10.84], [4.5, 5.68, 13.29]], "Te": [[0.57, 4.74, 1.03], [8.4, 0.46, 7.82], [8.67, 11.15, 3.51], [1.15, 0.57, 5.7], [10.88, 14.49, 10.61], [2.92, 1.18, 1.67], [10.85, 14.46, 5.06], [9.94, 11.1, 13.85], [0.19, 1.64, 13.21], [12.87, 8.53, 14.26], [14.4, 5.91, 4.94], [7.43, 1.53, 3.69], [1.08, 8.36, 2.33], [7.02, 13.61, 1.14], [13.14, 11.56, 2.71], [9.41, 11.48, 7.9], [6.7, 3.96, 1.09], [1.35, 0.5, 9.87], [13.99, 1.69, 2.77], [3.27, 8.82, 5.7], [10.46, 5.8, 12.65], [3.86, 4.41, 3.27], [5.78, 6.31, 6.39], [13.18, 12.04, 7.92], [11.29, 3.55, 3.72], [5.2, 7.96, 1.33], [8.89, 7.57, 8.71], [9.53, 6.94, 1.61], [10.65, 0.55, 0.37], [14.54, 8.03, 8.22], [2.87, 9.65, 13.1], [6.97, 12.71, 11.3], [3.5, 11.63, 2.02], [13.92, 4.67, 10.86], [13.89, 12.05, 12.61], [2.02, 4.36, 7.76], [12.64, 2.47, 7.44]]}}, "density": {"method": "The volume that VASP's r²SCAN+rVV10 gave after the learned potential's quench.", "known_error": "It was about 4% under the measured density in 32 chalcogenide glasses and films.", "g_per_cm3": 5.83}, "thermal_conductivity": {"method": "Calculated by the harmonic theory of Allen and Feldman, in r²SCAN+rVV10 without spin, by our plane-wave PAW DFT code. That relaxed the cell's atoms again at its volume, to 0.003 eV/Å, and found its force constants by perturbation theory, at 300 eV and Γ. They were interpolated to 4×4×4 wavevectors. The long-ranged forces of the Born charges are left out in this cell, where the filled and empty levels at that k-point, which may be a defect's, lie within 0.5 eV, and the levels there are smeared by 0.05 eV. A mode's diffusivity sums its couplings to the others by the heat flux, and we gave that sum's delta function a Gaussian's standard deviation of 0.31 meV, which is four spacings of the lower half of the modes. The modes have Bose–Einstein statistics, and the structure is frozen at every temperature. Anharmonicity, the long free paths of sound waves, any electrons' heat and a film's interfaces are left out.", "known_error": "It usually reads low, and it failed its check on changes. For about 35 chalcogenide glasses and films at room temperature, it gave a median of about 0.75 of the measured value, and 0.6 to 1.15 for eight in ten. Most bulk selenides read about 0.7, as did Ge₂Sb₂Te₅, the best-measured film, while one laboratory's films and two Te-rich glasses mostly read high. It followed the changes among bulk Ge–Ga–Se glasses, but among like tellurides it did worse than assuming none. Other temperatures are unchecked, and many such glasses soften or crystallise below 600 K.", "at_300_k_w_per_m_k": 0.158, "along_x_y_and_z_at_300_k_w_per_m_k": [0.164, 0.159, 0.15], "by_temperature_w_per_m_k": {"100 K": 0.148, "150 K": 0.154, "200 K": 0.156, "250 K": 0.157, "300 K": 0.158, "400 K": 0.158, "500 K": 0.159, "600 K": 0.159}}, "run_times": ["r²SCAN+rVV10 relaxation, perturbation theory and Allen–Feldman sums in our DFT code (97 atoms): 926 s on 16 vCPUs (AMD EPYC)."]}